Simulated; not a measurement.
{"formula": "YV2Al4", "space_group": "I4/mmm", "property": "magnetic moments under pressure", "method": {"name": "r²SCAN, from cells of slightly less and more volume with the shape and atoms relaxed, at 0 K", "program": "dft", "known_error": "In our tests of r²SCAN on three strongly magnetic metals, the net moment's fall with pressure was within 12% of the measured one in two of them, but three times too small in YFe₂, and in 29 crystals whose d ln m/d ln V was 1 or more, another meta-GGA found no magnetic order in half, and typically differed by a factor of two in the rest."}, "caution": "The crystal's structure or ground state is in some doubt; see the notes after the results.", "values": {"log_moment_slope_with_log_volume": 1.73, "hydrostatic_bulk_modulus_GPa": 102}, "structure": {"cell": {"a": 6.743, "c": 5.276}, "sites": [["Y", "2a", 0, 0, 0], ["V", "4d", 0, 0.5, 0.25], ["Al", "8h", 0.3039, 0.3039, 0]], "relaxed_in": "r²SCAN", "starting_structure": "a calculated one, made by putting other elements into a structure from the Materials Project or the Crystallography Open Database and relaxing it with the learned potential PET-OMat"}, "ground_state": {"method": "r²SCAN", "program": "dft", "energy_above_hull_meV_per_atom": 10, "magnetic_order": "antiferromagnetic"}, "notes_on_the_results": {"notes": ["With 2% less and more volume (steps of 0.02 in ln V), and the shape and atoms relaxed, in the same magnetic order, the pressure changes by +2.13 and −1.95 GPa, which is a bulk modulus of 102 GPa. Each 1% of volume changes a by 0.32% and c by 0.36%.", "The integral of the spin density's size, which is 0.69 μB per atom, changes by −3.49% when squeezed and by +3.43% when stretched, so d ln m/d ln V is 1.73.", "The remaining notes are on the crystal's structure and ground state.", "Only some starts reach its moments, and DFT often gives such a metal moments that the real one lacks, so this one's may not be real."]}, "run_times": {"this_property": ["r²SCAN relaxation in a fixed cell, 5 runs (14 atoms, 360 k-points, spin-polarised): from 13 s to 18 s (both of those: 1 step) on 16 vCPUs (AMD EPYC), summing to 81 s."]}}